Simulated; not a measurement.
{"formula": "AlTi4N3", "space_group": "P6_3/mmc", "property": "plasma frequency and Fermi velocity", "method": {"name": "r²SCAN", "program": "The DFT code and BoltzTraP2 26.3.1", "known_error": "In our tests on 28 metals, its plasma frequencies missed the measured ones by 13% in the median and were mostly too high, most of all in the magnets Fe and FeSn, at 1.7 and 2.6 times the measured."}, "notes": ["BoltzTraP2 interpolated the bands from 1705 irreducible k-points. The sums over the Fermi surface are at 300 K, without spin–orbit coupling. The plasma frequency is Drude's, unscreened. All electrons are taken to have one mean free path λ, which isn't calculated. Correlations that make electrons heavier are left out."], "caution": "The crystal's structure or ground state is in some doubt; see the notes after the results.", "structure": {"cell": {"a": 2.98, "c": 23.405}, "sites": [["Al", "2c", "1/3", "2/3", 0.25], ["Ti", "4e", 0, 0, 0.1544], ["Ti", "4f", "1/3", "2/3", 0.0539], ["N", "2a", 0, 0, 0], ["N", "4f", "1/3", "2/3", 0.6052]], "relaxed_in": "r²SCAN", "starting_structure": "a measured one from the Crystallography Open Database"}, "values": {"plasma_frequency_eV": 1.7, "rms_fermi_velocity_1e5_m_per_s": 2.99, "resistivity_times_mean_free_path_1e-16_ohm_m2": 53.9, "lowest_plasma_frequency_eV": 1.66, "highest_plasma_frequency_eV": 1.78, "resistivity_times_mean_free_path_along_best_axis_1e-16_ohm_m2": 51.0, "resistivity_times_mean_free_path_along_worst_axis_1e-16_ohm_m2": 55.4}, "ground_state": {"method": "r²SCAN", "program": "dft", "energy_above_hull_meV_per_atom": 0, "magnetic_order": "none"}, "notes_on_the_results": {"notes": ["The plasma frequency is 1.66 eV in the ab plane and 1.78 along c, with a root mean square of 1.70.", "The resistivity times λ is 55.4 × 10⁻¹⁶ Ω m² in the ab plane and 51.0 along c, with a harmonic mean of 53.9.", "The remaining notes are on the crystal's structure and ground state.", "The ground state's bands, in r²SCAN, touch or overlap only slightly, and that functional can close a real gap."]}, "run_times": {"this_property": ["r²SCAN single point with band energies, 10 runs (16 atoms, 338 k-points): from 8 s (bands at 60 k-points) to 48 s (bands at 853 k-points) on 16 vCPUs, summing to 4.0 min.", "BoltzTraP2, band interpolation and Boltzmann transport, 5 runs (16 atoms): from 3 s (11 bands, 60 irreducible k-points) to 31 s (12 bands, 1,705 irreducible k-points) on 4 vCPUs (AMD EPYC), summing to 49 s.", "Together these used 68 vCPU-minutes."]}}